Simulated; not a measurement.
{"formula": "YCuO2", "space_group": "P6_3/mmc", "property": "point defect", "of": {"defect": "F on O's site"}, "method": {"name": "HSE06 supercell at one k-point, with the atoms held where r²SCAN left them after a search in PBEsol, and corrected for its size", "program": "VASP 6.6.1, with our DFT code for the band gap and the permittivities, and pydefect 0.10.1 for the correction", "known_error": "Twenty donors' levels were 0.13 eV from measured ones on average, but the eight deeper than 0.1 eV were 0.3 off and the worst 1.2."}, "notes": ["Charges from +1 to −1 were calculated, in a supercell of 72 atoms whose images lie 10.6 Å apart. There, at one mean-value k-point, away from Γ, VASP relaxed eight defect structures with PBEsol, and then, with r²SCAN, the best at each charge that the defect held. A relaxation stops, often at its first step in the second functional, once it is predicted to gain under 4 meV more in the first or 8 meV in the second, and that gain is counted. One that runs out of steps may have up to 50 meV left. The size correction (after Kumagai and Oba) uses a static permittivity of 7.7 to 11.6 by axis.", "Only the nearest neighbours are listed, so longer bonds may be left out.", "The remaining notes are on the crystal's structure and ground state.", "r²SCAN binds monovalent Cu in oxides too weakly against divalent Cu and the metal, by about 0.1 eV for each Cu atom in our test against measurement. So it makes Cu₂O unstable against CuO and Cu, though the real one is stable.", "r²SCAN puts Cu's and Ag's filled d levels too high, so such a compound's gap is typically 0.8 to 1.5 eV too narrow, and can close."], "caution": "Some of these results are doubtful; see the notes after them.", "structure": {"cell": {"a": 3.533, "c": 11.329}, "sites": [["Y", "2a", 0, 0, 0], ["Cu", "2c", "1/3", "2/3", 0.25], ["O", "4f", "1/3", "2/3", 0.0904]], "relaxed_in": "r²SCAN", "starting_structure": "a calculated one from the Materials Project"}, "values": {"host_band_gap_eV": 3.95, "stable_charges": [1, -1], "further_charges_may_be_stable": true, "transition_levels": [{"charges": "+1/-1", "above_valence_band_eV": 2.7, "below_conduction_band_eV": 1.25}]}, "ground_state": {"method": "r²SCAN", "program": "our DFT code", "energy_above_hull_meV_per_atom": 20, "magnetic_order": "none"}, "notes_on_the_results": {"notes": ["VASP then ran HSE06 on three of the defect's structures and on the perfect cell, with the atoms held. Those are the states that were stable in r²SCAN or might become so, and the hybrid hasn't tested any other charge. The valence-band top is the perfect cell's highest level, moved by r²SCAN's step from its k-point to the true top, and the gap of 3.9 eV is HSE06's by our DFT code.", "As the Fermi level rises through the gap, the defect's charge goes from +1 to −1. (+1/−1) lies 2.70 eV above the valence-band top and 1.25 eV below the conduction-band bottom. It takes more than one electron at once, but there the charge 0 lies 0.02 eV higher, so near that a negative U isn't shown.", "Counting from the valence-band top, the study from r²SCAN's energies, in the same gap, has (+1/0) at 2.52 eV; (0/−1) at 2.60 eV.", "At a charge of +1, it has 1 Cu at 1.88 Å and 3 Y at 2.44 Å, where O had 1 Cu at 1.81 Å and 3 Y at 2.28 Å. At a charge of −1, it has 3 Y at 2.29 to 2.43 Å, 1 Cu at 2.30 Å and 1 O at 2.71 Å, where O had 1 Cu at 1.81 Å, 3 Y at 2.28 Å and 1 O at 2.89 Å, and one Cu atom has moved 0.8 Å off its site.", "HSE06 often makes so wide a gap too narrow, by a few tenths of an eV or, in the widest, by over 2 eV, so levels may lie further from one edge or both than is given, and one just inside the true gap may be missed."]}, "run_times": {"this_property": ["Our DFT code, r²SCAN single point (8 atoms, 98 k-points): 5 s on 4 vCPUs (Intel Xeon 6975P-C).", "Our DFT code, HSE06 single point with band energies (8 atoms, 98 k-points, bands at 2 k-points): 18 s on 16 vCPUs (AMD EPYC).", "Our DFT code, r²SCAN single point with band energies (8 atoms, 192 k-points, bands at 4 k-points): 6 s on 4 vCPUs (AMD EPYC).", "Our DFT code, r²SCAN DFPT Γ-point phonons, permittivity and Born charges with their ground state (8 atoms, 98 k-points, further k-points of its own for the field's response): 65 s on 4 vCPUs (Intel Xeon Platinum 8259CL).", "pydefect, finite-size charge corrections, 9 runs: 2 to 3 s each on 4 vCPUs (AMD EPYC), summing to 22 s.", "Its runs, timed or not, include those on the perfect crystal, and the semilocal search for the defect's structures."]}}